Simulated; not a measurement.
{"title": "H₂O breaking the Ge–Ge back bond of (*Ge)₃GeBr, on Ge(111), with one H on each top Ge atom", "sort": "cleavage of a back bond", "process": "chemical etching, by neutral molecules or atoms in a vacuum, with no ions, light or solvent", "equation": "(*Ge)₃GeBr + H₂O(g) → (*Ge)₂GeBr(OH) + *GeH", "notation": "A star marks an atom that is bound to the rest of the solid, a dot a dangling bond, and (g) one molecule or atom in the gas.", "surface": "Ge(111), with one H on each top Ge atom. On the reacting Ge atom, Br took the place of H.", "molecules": ["H₂O, water"], "series": [{"series": "A molecule breaks one of a surface atom's bonds (the proton's relay: none; the surface: Ge(111), with one H on each top Ge atom; the site: 1; the bond: to *Ge (a back bond); the atom's end groups: Br; the atom's bonds to the solid: 3)", "what_changes": "the etchant", "here": "H₂O"}, {"series": "A molecule breaks one of a surface atom's bonds (the etchant: H₂O; the proton's relay: none; the surface: Ge(111), with one H on each top Ge atom; the site: 1; the bond: to *Ge (a back bond); the atom's bonds to the solid: 3)", "what_changes": "the atom's end groups", "here": "Br"}, {"series": "A molecule breaks one of a surface atom's bonds (the etchant: H₂O; the proton's relay: none; the atom's end groups: Br; the atom's bonds to the solid: 3; the kind of bond: one to the solid)", "what_changes": "the surface and its site", "here": "Ge(111), with one H on each top Ge atom; site 1; (*Ge)₃GeBr; bond to *Ge (a back bond)"}], "method": {"slab": "The slab was cut from the bulk crystal, with 3 bilayers and an H-capped back. The lowest bilayer and its H are held. For this record DFT relaxed all but the 27 held atoms of the slab's 72 (Ge₅₄H₁₇Br), in a periodic cell of 12.00 by 12.00 Å at 120° (1.25 nm²) that is 27.5 Å high.", "dft": "Plane-wave PAW DFT, with a cutoff of 540 eV (around which the plane waves fade out), a 2×2 mesh of k-points shifted from Γ by 0.5 and 0.5 of a step, Gaussian smearing of 0.01 eV and a dipole correction. Each gas is one molecule in a box, at the same cutoff. Structures were converged on r²SCAN+rVV10's own forces, to 0.03 eV/Å unless a doubt says otherwise, by our optimiser, in which a learned potential only chooses the next point. Each energy is then a single point with a search for lower electronic states, magnetic ones included. The values in HSE06-D3(BJ), rev-vdW-DF2, RPBE and ωB97M-V are such single points on r²SCAN+rVV10's structures, and not those methods' own minima or saddles. RPBE has no dispersion term, so can put a state that dispersion binds, as it does a large adsorbed molecule, far too high.", "search": "Paths were searched with the potential PET-MAD (PET-MAD-S 1.6, learned from r²SCAN without spin), with D3(BJ) added. From 3 choices of reacting atoms it relaxed 99 poses with the bonds half made, tried to climb from 5 of them to saddles, and drove the bonds from 10 other starts, and found 15 paths, repeats included. 2 of the lowest paths were then tried in DFT. The record gives one that runs downhill from the gas if there is one, and otherwise the lowest, preferring those without side reactions. Each saddle has a negative curvature in DFT, and was followed down on both sides. A lower path, or another reaction altogether, may exist. Any barrier between the gas and the path's start wasn't searched for in DFT. Beside those counts, a second search from 25 new starts, with another learned potential, offered DFT one further path. The lowest product was also sought by a second search, from new starts.", "zero_point_terms": "They are harmonic, from the vibrations of 13 atoms at and around the reacting bonds, with all the others held.", "warnings": "The optimiser's points go through the program's interface for dynamics, which can warn of a trajectory's energy whenever the search jumps to an unrelated structure. A real change of electronic state at a given structure shows against its single point, and is then listed as a doubt."}, "known_errors": ["Where 17 saddles from the same search were set against experiments, mostly for small molecules on silicon and metals, r²SCAN+rVV10's energy from the gas was off by 0.38 eV on average (70% of their mean size), and too low in 16. Against seven measured activation energies of eliminations from silanes, halodisilanes and germanes in the gas, r²SCAN+rVV10 with zero-point terms was off by 0.18 eV on average (8%), and missed our mark on the changes between like reactions (0.28 eV off, or about 100% of their mean size). On those molecules ωB97M-V (7%) and CCSD(T) (5%) met our marks. The highest step of one atom's removal didn't predict the measured activation energies of eight whole etches of Si and SiO₂, and missed our mark. Three of those, all by halogens or their atoms, had a stage for which no path to a stable product was found, and the other five were off by 0.8 eV on average (about 80%).", "In a random 44 steps with a whole barrier, a harder search from another seed moved that by a mean 0.04 eV (3%), and lowered no highest saddle by over 0.05 eV, but in two it found only a barrier 0.3 or 0.5 eV (5 or 48%) higher. Of eight with a partial or stray path, it lowered one by 1.05 eV (75% of those barriers' mean). Of 11 with no barrier, it gave a saddle in one. ", "Energies are electronic ones, extrapolated to no smearing, with no zero-point, thermal or entropy terms and no spin–orbit coupling. They hold for this slab and coverage, and the slab's size wasn't varied for this case."], "reacting_bonds": {"mechanism_searched": "The reacting Ge atom gains OH, and the Ge atom from which it parts gains H.", "site_and_mechanism": "directly", "bonds_to_form": ["Ge46–O73", "Ge39–H74"], "bonds_to_break": ["O73–H74", "Ge46–Ge39"]}, "outcome": "One saddle was found on the path.", "values": [{"quantity": "barrier", "definition": "The energy of the saddle less that of the path's start.", "eV": {"r²SCAN+rVV10": 2.25, "HSE06-D3(BJ)": 2.46, "rev-vdW-DF2": 2.22, "RPBE": 2.55, "ωB97M-V": 2.46}, "agreement": "The slab's 4 methods with dispersion span 0.24 eV, or 11% of r²SCAN+rVV10's value.", "zero_point_term_to_add_eV": {"r²SCAN+rVV10": -0.12}}, {"quantity": "saddle's energy from the gas", "definition": "The energy of the saddle less that of the reactants apart. It's negative where the saddle lies below the gas's level.", "eV": {"r²SCAN+rVV10": 2.04, "HSE06-D3(BJ)": 2.24, "rev-vdW-DF2": 2.03, "RPBE": 2.53, "ωB97M-V": 2.26}, "agreement": "The slab's 4 methods with dispersion agree on the sign, and span 0.23 eV, or 11% of r²SCAN+rVV10's value. RPBE, without dispersion, has the same sign as r²SCAN+rVV10.", "zero_point_term_to_add_eV": {"r²SCAN+rVV10": -0.08}}, {"quantity": "reverse barrier", "definition": "The energy of the saddle less that of the path's end.", "eV": {"r²SCAN+rVV10": 1.19, "HSE06-D3(BJ)": 1.22, "rev-vdW-DF2": 1.13, "RPBE": 1.15, "ωB97M-V": 1.36}, "agreement": "The slab's 4 methods with dispersion span 0.23 eV, or 19% of r²SCAN+rVV10's value.", "zero_point_term_to_add_eV": {"r²SCAN+rVV10": -0.08}}, {"quantity": "adsorption energy", "definition": "The energy of the path's start less that of the reactants apart. It's negative where the gas binds, before it reacts. Only places near the reacting sites were searched.", "eV": {"r²SCAN+rVV10": -0.21, "HSE06-D3(BJ)": -0.21, "rev-vdW-DF2": -0.2, "RPBE": -0.02, "ωB97M-V": -0.2}, "agreement": "The slab's 4 methods with dispersion agree on the sign, and span 0.01 eV, or 5% of r²SCAN+rVV10's value.", "zero_point_term_to_add_eV": {"r²SCAN+rVV10": 0.05}}, {"quantity": "reaction energy", "definition": "The energy of the path's end less that of the reactants apart. It's negative where the step releases energy. The product is the minimum in which this path ends, and may not be the lowest.", "eV": {"r²SCAN+rVV10": 0.84, "HSE06-D3(BJ)": 1.02, "rev-vdW-DF2": 0.9, "RPBE": 1.37, "ωB97M-V": 0.9}, "agreement": "The slab's 4 methods with dispersion agree on the sign, and span 0.18 eV, or 21% of r²SCAN+rVV10's value. RPBE, without dispersion, has the same sign as r²SCAN+rVV10.", "zero_point_term_to_add_eV": {"r²SCAN+rVV10": 0.0}}], "rate_constants": {"about": "log₁₀ of rates in s⁻¹ over one saddle at one site, by harmonic transition-state theory. Each takes its method's energies, and r²SCAN+rVV10's quantum vibrations of the atoms that the zero-point terms cover, with those under 50 cm⁻¹ raised to that. The spread is that of the methods with dispersion. It isn't the whole error, since tunnelling, other paths, anharmonic motion and the other atoms' entropy are left out. None is given where a barrier is too low for the theory, or from a molecule that the method binds by under 3kT. They haven't been checked against measurements, and aren't rates of growth or etching.", "tables": [{"of": "From the gas over the saddle. It's for a free site and an ideal gas at 1 Torr, and holds while adsorbed molecules mostly desorb again. None is given where they would mostly fill the site.", "rates": [{"celsius": 25, "log10_per_second": {"r²SCAN+rVV10": -30.6, "HSE06-D3(BJ)": -34.1, "rev-vdW-DF2": -30.4, "RPBE": -38.8, "ωB97M-V": -34.3}, "spread_in_decades": 3.9}, {"celsius": 250, "log10_per_second": {"r²SCAN+rVV10": -16.4, "HSE06-D3(BJ)": -18.4, "rev-vdW-DF2": -16.4, "RPBE": -21.2, "ωB97M-V": -18.6}, "spread_in_decades": 2.2}, {"celsius": 600, "log10_per_second": {"r²SCAN+rVV10": -8.8, "HSE06-D3(BJ)": -10.0, "rev-vdW-DF2": -8.7, "RPBE": -11.6, "ωB97M-V": -10.0}, "spread_in_decades": 1.3}]}, {"of": "From the path's start over the saddle. The molecule can desorb instead, so this doesn't rank gases by how readily they react.", "rates": [{"celsius": 25, "log10_per_second": {"r²SCAN+rVV10": -24.8, "HSE06-D3(BJ)": -28.3, "rev-vdW-DF2": -24.4, "RPBE": null, "ωB97M-V": -28.3}, "spread_in_decades": 3.9}, {"celsius": 250, "log10_per_second": {"r²SCAN+rVV10": -9.6, "HSE06-D3(BJ)": -11.6, "rev-vdW-DF2": -9.4, "RPBE": null, "ωB97M-V": -11.7}, "spread_in_decades": 2.3}]}, {"of": "Backwards from the path's end over the saddle.", "rates": [{"celsius": 25, "log10_per_second": {"r²SCAN+rVV10": -6.2, "HSE06-D3(BJ)": -6.7, "rev-vdW-DF2": -5.1, "RPBE": -5.5, "ωB97M-V": -9.0}, "spread_in_decades": 3.9}, {"celsius": 250, "log10_per_second": {"r²SCAN+rVV10": 2.1, "HSE06-D3(BJ)": 1.8, "rev-vdW-DF2": 2.7, "RPBE": 2.4, "ωB97M-V": 0.5}, "spread_in_decades": 2.2}, {"celsius": 600, "log10_per_second": {"r²SCAN+rVV10": 6.5, "HSE06-D3(BJ)": 6.3, "rev-vdW-DF2": 6.9, "RPBE": 6.7, "ωB97M-V": 5.6}, "spread_in_decades": 1.3}]}]}, "notes": ["A separate search over sites and conformers found no product of this equation alone that lies more than 0.05 eV below this path's."], "states": {"about": "All of these are r²SCAN+rVV10's, unless a key names another method. An atom's number is its place in the cell, and a bonded neighbour is any atom within about 1.3 times the sum of the covalent radii, which at a saddle can be a mere contact. Energies count from the surface before the step, with any arriving gas far away. An imaginary wavenumber is from DFT's curvature along a direction that the optimiser's model gave, so its size is a lower limit. Stiff vibrations are the harmonic ones above 1300 cm⁻¹, of the atoms around the reacting bonds alone. Bader's charges are left out where their basins were doubtful, and on a slab with covalent bonds between like atoms, where their signs can mislead. Löwdin's are on another scale, and are too positive by the electrons that their orbitals miss, as their mean shows. A slab's gap and edges are those of the whole thin slab at its k-points, surface states and underside included, so they aren't the material's own. Those points omit Γ, so they can overstate even the slab's gap, and serve only to compare states. Where a molecule has no bound empty level, its LUMO is a state of its box. The dipole is the whole cell's, and is positive where its positive end is on top.", "in_order": [{"state": "the surface before the step", "is": "a minimum", "lengths_Å": {"Ge46–Ge39": 2.44}, "stiff_vibrations_per_cm": [2050, 2054], "bonded_neighbours_Å": {"Ge39": "Ge54 2.44, Ge48 2.44, Ge46 2.44, Ge30 2.44", "Ge46": "Br72 2.36, Ge40 2.44, Ge39 2.44, Ge37 2.44"}, "loewdin_charges_e": {"Ge39": 0.01, "Ge46": 0.24, "mean of all atoms": 0.03}, "gap_eV": {"r²SCAN+rVV10": 1.48, "HSE06-D3(BJ)": 1.82}, "band_edges_from_the_vacuum_eV": {"r²SCAN+rVV10": {"highest_filled": -4.97, "lowest_empty": -3.49}, "HSE06-D3(BJ)": {"highest_filled": -5.15, "lowest_empty": -3.33}}, "dipole_e_Å": -0.19}, {"state": "the arriving gas", "is": "a molecule of H₂O", "lengths_Å": {"O73–H74": 0.96}, "stiff_vibrations_per_cm": [1642, 3811, 3913], "bonded_neighbours_Å": {"O73": "H74 0.96, H75 0.96", "H74": "O73 0.96"}, "loewdin_charges_e": {"O73": -0.73, "H74": 0.43, "mean of all atoms": 0.04}, "homo_lumo_gap_eV": {"r²SCAN+rVV10": 7.22, "HSE06-D3(BJ)": 7.97}}, {"state": "the path's start", "is": "a minimum", "energy_eV": -0.21, "lengths_Å": {"Ge46–O73": 4.75, "Ge39–H74": 5.01, "O73–H74": 0.96, "Ge46–Ge39": 2.44}, "stiff_vibrations_per_cm": [1647, 2076, 2085, 3714, 3872], "bonded_neighbours_Å": {"Ge39": "Ge54 2.44, Ge48 2.44, Ge46 2.44, Ge30 2.45", "Ge46": "Br72 2.38, Ge39 2.44, Ge40 2.44, Ge37 2.44", "O73": "H74 0.96, H75 0.97", "H74": "O73 0.96"}, "loewdin_charges_e": {"Ge39": 0.01, "Ge46": 0.24, "O73": -0.73, "H74": 0.43, "mean of all atoms": 0.03}, "gap_eV": {"r²SCAN+rVV10": 1.48, "HSE06-D3(BJ)": 1.82}, "dipole_e_Å": -0.04}, {"state": "the saddle", "is": "a saddle", "energy_eV": 2.04, "lengths_Å": {"Ge46–O73": 1.9, "Ge39–H74": 1.7, "O73–H74": 1.27, "Ge46–Ge39": 3.35}, "angles_deg": {"H74–O73–Ge46": 83, "Ge39–Ge46–O73": 61, "O73–H74–Ge39": 170, "Ge46–Ge39–H74": 34}, "imaginary_wavenumber_per_cm": 861, "stiff_vibrations_per_cm": [1331, 2017, 2041, 3723], "bonded_neighbours_Å": {"Ge39": "H74 1.70, Ge30 2.40, Ge48 2.42, Ge54 2.42", "Ge46": "O73 1.90, Br72 2.39, Ge37 2.45, Ge40 2.47", "O73": "H75 0.97, Ge46 1.90", "H74": "Ge39 1.70"}, "loewdin_charges_e": {"Ge39": -0.17, "Ge46": 0.58, "O73": -0.63, "H74": 0.2, "mean of all atoms": 0.03}, "gap_eV": {"r²SCAN+rVV10": 1.42, "HSE06-D3(BJ)": 1.77}, "dipole_e_Å": -0.07}, {"state": "the path's end", "is": "a minimum", "energy_eV": 0.84, "lengths_Å": {"Ge46–O73": 1.81, "Ge39–H74": 1.56, "O73–H74": 2.37, "Ge46–Ge39": 3.33}, "stiff_vibrations_per_cm": [1926, 2066, 2070, 3773], "bonded_neighbours_Å": {"Ge39": "H74 1.56, Ge30 2.40, Ge54 2.41, Ge48 2.41", "Ge46": "O73 1.81, Br72 2.41, Ge40 2.48, Ge37 2.48", "O73": "H75 0.97, Ge46 1.81", "H74": "Ge39 1.56"}, "loewdin_charges_e": {"Ge39": 0.17, "Ge46": 0.65, "O73": -0.72, "H74": -0.08, "mean of all atoms": 0.03}, "gap_eV": {"r²SCAN+rVV10": 1.55, "HSE06-D3(BJ)": 1.89}, "dipole_e_Å": -0.15}]}, "structures": {"about": "Positions in Å of the reacting groups and the atoms that hold them, with the vacuum along +z. The minima and saddles are r²SCAN+rVV10's. The slab is periodic in its plane, so two bonded atoms may be printed a cell apart.", "the path's start": "Ge30 4.00 4.61 11.61; Ge37 1.98 8.09 14.05; Ge39 4.00 4.57 14.06; Ge40 6.03 8.09 14.05; Ge46 4.01 6.92 14.74; Ge48 6.02 3.46 14.85; Ge54 1.99 3.46 14.86; Br72 4.01 6.96 17.12; O73 3.89 3.56 18.08; H74 4.29 3.52 18.96; H75 3.91 4.49 17.85", "the saddle": "Ge30 4.01 4.63 11.57; Ge37 1.91 8.16 14.14; Ge39 4.02 4.65 13.97; Ge40 6.07 8.14 14.16; Ge46 3.97 7.69 15.38; Ge48 5.95 3.43 14.75; Ge54 2.08 3.43 14.75; Br72 4.05 9.00 17.37; O73 3.77 6.17 16.50; H74 4.00 5.53 15.42; H75 4.46 6.13 17.18", "the path's end": "Ge30 4.00 4.53 11.49; Ge37 1.97 8.17 14.18; Ge39 4.01 4.52 13.88; Ge40 6.05 8.18 14.18; Ge46 4.01 7.48 15.40; Ge48 6.00 3.52 14.81; Ge54 2.01 3.53 14.81; Br72 4.01 8.82 17.40; O73 4.00 5.93 16.33; H74 4.01 6.07 13.97; H75 4.00 6.15 17.27"}, "run_times": ["r²SCAN+rVV10 relaxation, with the learned potential PET-MAD choosing the steps, 7 runs (72 to 75 atoms): 45 to 264 s each on 16 vCPUs (AMD EPYC, Intel Xeon).", "r²SCAN+rVV10 single point, with a search for lower electronic states, 10 runs (72 to 75 atoms): 112 to 231 s each on 16 vCPUs (AMD EPYC, AMD EPYC 9755, Intel Xeon).", "search for the step's paths with the learned potential PET-MAD and D3(BJ) (75 atoms): 349 s on 16 vCPUs (Intel Xeon).", "starts for a second search with the learned potential PET-MAD and D3(BJ) (75 atoms): 153 s on 8 vCPUs (AMD EPYC).", "searches for saddles and their ends with a learned potential, and not DFT (75 atoms): 28 s on one shared H100.", "single points on a second search's paths with the learned potential PET-MAD and D3(BJ) (75 atoms): 32 s on 4 vCPUs (Intel Xeon).", "r²SCAN+rVV10 relaxation of a molecule in the DFT code, with the learned potential PET-MAD choosing the steps (3 atoms): 9 s on 8 vCPUs (AMD EPYC).", "r²SCAN+rVV10 single point of a molecule in the DFT code, with a search for lower electronic states (3 atoms): 13 s on 8 vCPUs (AMD EPYC).", "r²SCAN+rVV10 search for saddles and their ends in the DFT code, with the learned potential PET-MAD choosing the steps (75 atoms): 1,642 s on 16 vCPUs (Intel Xeon).", "search for the lowest product with the learned potential PET-MAD and D3(BJ) (75 atoms): 243 s on 16 vCPUs (Intel Xeon).", "first guesses at the step's saddles with the learned potential PET-MAD and D3(BJ) (75 atoms): 112 s on 16 vCPUs (Intel Xeon).", "relaxations with a learned potential, and not DFT (75 atoms): 22 s on one shared H100.", "checks of the proposed structures with the learned potential PET-MAD and D3(BJ) (75 atoms): 16 s on 8 vCPUs (AMD EPYC).", "rev-vdW-DF2 single point of a molecule in the DFT code, with a search for lower electronic states (3 atoms): 9 s on 8 vCPUs (AMD EPYC).", "RPBE single point of a molecule in the DFT code, with a search for lower electronic states (3 atoms): 6 s on 8 vCPUs (AMD EPYC).", "HSE06-D3(BJ) single point of a molecule in the DFT code, with a search for lower electronic states (3 atoms): 11 s on 8 vCPUs (AMD EPYC).", "ωB97M-V single point of a molecule in the DFT code, with a search for lower electronic states (3 atoms): 30 s on 8 vCPUs (AMD EPYC).", "rev-vdW-DF2 single point, with a search for lower electronic states (72 atoms): 144 s on 16 vCPUs (Intel Xeon).", "RPBE single point, with a search for lower electronic states (72 atoms): 104 s on 16 vCPUs (AMD EPYC 9755).", "HSE06-D3(BJ) single point, with a search for lower electronic states (72 atoms): 1,121 s on 16 vCPUs (AMD EPYC).", "ωB97M-V single point, with a search for lower electronic states (72 atoms): 3,969 s on 16 vCPUs (AMD EPYC 9755).", "rev-vdW-DF2 single points on 3 structures in the DFT code, with a search for lower electronic states (75 atoms): 280 s on 16 vCPUs (AMD EPYC).", "RPBE single points on 3 structures in the DFT code, with a search for lower electronic states (75 atoms): 285 s on 16 vCPUs (AMD EPYC).", "HSE06-D3(BJ) single points on 3 structures in the DFT code, with a search for lower electronic states (75 atoms): 2,588 s on 16 vCPUs (AMD EPYC).", "ωB97M-V single points on 3 structures in the DFT code, with a search for lower electronic states (75 atoms): 16,406 s on 16 vCPUs (Intel Xeon).", "r²SCAN+rVV10 force constants by finite differences in the DFT code, 4 runs (72 to 75 atoms): 667 to 2,412 s each on 16 vCPUs (AMD EPYC, AMD EPYC 9755, Intel Xeon).", "r²SCAN+rVV10 force constants by finite differences in the DFT code (3 atoms): 32 s on 8 vCPUs (AMD EPYC)."]}